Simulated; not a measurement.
{"formula": "Hf7ZrO16", "space_group": "P1", "property": "electric field gradients and quadrupole couplings", "method": {"name": "r²SCAN", "program": "dft", "known_error": "In our tests on 74 crystals, 83 quadrupole couplings of various elements lay typically 10% from the measured ones, and within 25% four times in five, though small ones can be far off."}, "notes": ["The gradients are for atoms at rest. Vzz is the tensor's principal value of largest size. A coupling is the size of eQVzz/h, for the isotope's tabulated quadrupole moment Q (Stone, IAEA, INDC(NDS)-0833, 2021). A site's number counts its element's sites in the structure's order.", "Spin–orbit coupling is left out, which can move the gradients at and beside Hf. In our tests it moved some heavy elements' by next to nothing, and Bi's in Bi₂Se₃ by over half.", "The remaining notes are on the crystal's structure and ground state.", "The gap in r²SCAN is typically 20 to 30% too narrow, by our tests."], "caution": "Some of these results are doubtful; see the notes after them.", "structure": {"cell": {"a": 7.137, "b": 7.146, "c": 7.276, "alpha": 119.25, "beta": 119.16, "gamma": 90.33}, "sites": [["Hf", "1a", 0, 0, 0], ["Hf", "1a", 0.0167, 0.0165, 0.4999], ["Hf", "1a", 0.0326, 0.5323, 0.5653], ["Hf", "1a", 0.0493, 0.5493, 0.065], ["Hf", "1a", 0.4997, 0.4991, 0.0001], ["Hf", "1a", 0.5324, 0.0313, 0.5646], ["Hf", "1a", 0.5497, 0.0486, 0.0646], ["Zr", "1a", 0.5174, 0.5161, 0.5013], ["O", "1a", 0.0004, 0.8604, 0.6645], ["O", "1a", 0.1216, 0.3709, 0.7642], ["O", "1a", 0.1782, 0.928, 0.3012], ["O", "1a", 0.1861, 0.5481, 0.398], ["O", "1a", 0.3207, 0.1787, 0.1639], ["O", "1a", 0.3693, 0.7268, 0.8975], ["O", "1a", 0.389, 0.1384, 0.8005], ["O", "1a", 0.4096, 0.6602, 0.2634], ["O", "1a", 0.5011, 0.359, 0.6654], ["O", "1a", 0.6224, 0.8726, 0.7653], ["O", "1a", 0.6784, 0.4272, 0.2992], ["O", "1a", 0.6877, 0.0481, 0.3991], ["O", "1a", 0.8202, 0.6811, 0.1643], ["O", "1a", 0.8688, 0.2279, 0.8988], ["O", "1a", 0.8918, 0.6402, 0.802], ["O", "1a", 0.9104, 0.1598, 0.2646]], "relaxed_in": "r²SCAN", "starting_structure": "an ordered model of a disordered alloy, made by putting other elements into a structure from the Materials Project or the Crystallography Open Database and relaxing it with the learned potential PET-OMat"}, "values": {"sites": {"Hf1": {"Vzz_1e21_V_per_m2": 10.5, "asymmetry": 0.96, "isotope": "177Hf", "quadrupole_coupling_size_MHz": 858, "highest_NQR_line_MHz": 166}, "Hf2": {"Vzz_1e21_V_per_m2": 10.3, "asymmetry": 0.94, "isotope": "177Hf", "quadrupole_coupling_size_MHz": 841, "highest_NQR_line_MHz": 163}, "Hf3": {"Vzz_1e21_V_per_m2": 10.6, "asymmetry": 0.8, "isotope": "177Hf", "quadrupole_coupling_size_MHz": 862, "highest_NQR_line_MHz": 172}, "Hf4": {"Vzz_1e21_V_per_m2": 10.9, "asymmetry": 0.93, "isotope": "177Hf", "quadrupole_coupling_size_MHz": 891, "highest_NQR_line_MHz": 173}, "Hf5": {"Vzz_1e21_V_per_m2": 10.5, "asymmetry": 0.88, "isotope": "177Hf", "quadrupole_coupling_size_MHz": 856, "highest_NQR_line_MHz": 168}, "Hf6": {"Vzz_1e21_V_per_m2": 9.96, "asymmetry": 0.89, "isotope": "177Hf", "quadrupole_coupling_size_MHz": 812, "highest_NQR_line_MHz": 159}, "Hf7": {"Vzz_1e21_V_per_m2": 10.2, "asymmetry": 0.88, "isotope": "177Hf", "quadrupole_coupling_size_MHz": 833, "highest_NQR_line_MHz": 164}, "Zr": {"Vzz_1e21_V_per_m2": 4.39, "asymmetry": 0.97, "isotope": "91Zr", "quadrupole_coupling_size_MHz": 18.7, "highest_NQR_line_MHz": 4.96}, "O1": {"Vzz_1e21_V_per_m2": -2.93, "asymmetry": 0.57, "Vzz_axis": "at 81° to its shortest bond (to Hf)", "isotope": "17O", "quadrupole_coupling_size_MHz": 1.82, "highest_NQR_line_MHz": 0.516}, "O2": {"Vzz_1e21_V_per_m2": 2.25, "asymmetry": 0.24, "Vzz_axis": "at 75° to its shortest bond (to Hf)", "isotope": "17O", "quadrupole_coupling_size_MHz": 1.39, "highest_NQR_line_MHz": 0.414}, "O3": {"Vzz_1e21_V_per_m2": 2.29, "asymmetry": 0.26, "Vzz_axis": "at 76° to its shortest bond (to Hf)", "isotope": "17O", "quadrupole_coupling_size_MHz": 1.41, "highest_NQR_line_MHz": 0.419}, "O4": {"Vzz_1e21_V_per_m2": -2.82, "asymmetry": 0.55, "Vzz_axis": "at 82° to its shortest bond (to Hf)", "isotope": "17O", "quadrupole_coupling_size_MHz": 1.75, "highest_NQR_line_MHz": 0.497}, "O5": {"Vzz_1e21_V_per_m2": -2.88, "asymmetry": 0.64, "Vzz_axis": "at 82° to its shortest bond (to Hf)", "isotope": "17O", "quadrupole_coupling_size_MHz": 1.78, "highest_NQR_line_MHz": 0.5}, "O6": {"Vzz_1e21_V_per_m2": -2.9, "asymmetry": 0.58, "Vzz_axis": "at 82° to its shortest bond (to Hf)", "isotope": "17O", "quadrupole_coupling_size_MHz": 1.79, "highest_NQR_line_MHz": 0.509}, "O7": {"Vzz_1e21_V_per_m2": 2.29, "asymmetry": 0.23, "Vzz_axis": "at 75° to its shortest bond (to Hf)", "isotope": "17O", "quadrupole_coupling_size_MHz": 1.41, "highest_NQR_line_MHz": 0.42}, "O8": {"Vzz_1e21_V_per_m2": 2.32, "asymmetry": 0.27, "Vzz_axis": "at 75° to its shortest bond (to Hf)", "isotope": "17O", "quadrupole_coupling_size_MHz": 1.44, "highest_NQR_line_MHz": 0.425}, "O9": {"Vzz_1e21_V_per_m2": -2.72, "asymmetry": 0.63, "Vzz_axis": "at 78° to its shortest bond (to Zr)", "isotope": "17O", "quadrupole_coupling_size_MHz": 1.69, "highest_NQR_line_MHz": 0.474}, "O10": {"Vzz_1e21_V_per_m2": 2.34, "asymmetry": 0.17, "Vzz_axis": "at 49° to its shortest bond (to Hf)", "isotope": "17O", "quadrupole_coupling_size_MHz": 1.45, "highest_NQR_line_MHz": 0.431}, "O11": {"Vzz_1e21_V_per_m2": 2.26, "asymmetry": 0.25, "Vzz_axis": "at 76° to its shortest bond (to Hf)", "isotope": "17O", "quadrupole_coupling_size_MHz": 1.4, "highest_NQR_line_MHz": 0.414}, "O12": {"Vzz_1e21_V_per_m2": -2.91, "asymmetry": 0.57, "Vzz_axis": "at 81° to its shortest bond (to Hf)", "isotope": "17O", "quadrupole_coupling_size_MHz": 1.8, "highest_NQR_line_MHz": 0.512}, "O13": {"Vzz_1e21_V_per_m2": -2.97, "asymmetry": 0.54, "Vzz_axis": "at 81° to its shortest bond (to Hf)", "isotope": "17O", "quadrupole_coupling_size_MHz": 1.84, "highest_NQR_line_MHz": 0.525}, "O14": {"Vzz_1e21_V_per_m2": -2.96, "asymmetry": 0.57, "Vzz_axis": "at 81° to its shortest bond (to Hf)", "isotope": "17O", "quadrupole_coupling_size_MHz": 1.83, "highest_NQR_line_MHz": 0.52}, "O15": {"Vzz_1e21_V_per_m2": 2.17, "asymmetry": 0.2, "Vzz_axis": "at 77° to its shortest bond (to Hf)", "isotope": "17O", "quadrupole_coupling_size_MHz": 1.34, "highest_NQR_line_MHz": 0.4}, "O16": {"Vzz_1e21_V_per_m2": 2.32, "asymmetry": 0.25, "Vzz_axis": "at 75° to its shortest bond (to Hf)", "isotope": "17O", "quadrupole_coupling_size_MHz": 1.43, "highest_NQR_line_MHz": 0.425}}}, "ground_state": {"method": "r²SCAN", "program": "dft", "energy_above_hull_meV_per_atom": 20, "magnetic_order": "none"}, "notes_on_the_results": {"notes": ["By Löwdin's projections, O1's p orbital along the axis of Vzz holds 1.72 electrons, and the two across it 1.65 each on average; O13's p orbital along the axis of Vzz holds 1.72 electrons, and the two across it 1.65 each on average; O14's p orbital along the axis of Vzz holds 1.72 electrons, and the two across it 1.65 each on average. These counts move charge from anions to cations, so they compare only between sites with like neighbours, and to about 0.03 electron. In our tests an imbalance of under 0.2 electron followed the gradient poorly.", "Where the asymmetry is near 1, Vzz's sign and axis say little."]}, "run_times": {"this_property": ["r²SCAN single point with electric field gradients (24 atoms, 150 k-points): 31 s on 16 vCPUs (AMD EPYC).", "r²SCAN single point (24 atoms, 150 k-points): 31 s on 16 vCPUs (AMD EPYC).", "Together these used 17 vCPU-minutes."]}}